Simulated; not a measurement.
{"what": "Modifying a surface, as before an etch: added HF, on a rearranged form of hydroxylated tetragonal SrTiO₃(001), SrO-ended, with OH that bridge two Sr and lattice OH", "coverage": "6 HF molecules in the cell, which is 5.0 per nm², or 3/2 for each (1×1) cell of the unreconstructed face (a tetragonal cell, with twice the cubic one's area)", "series": "The coverage changes, through 1, 2, 4, 6 and 8 in the cell.", "method": "Plane-wave PAW DFT in our DFT code, with a smooth cutoff centred on 570 eV, a Γ-centred 2×2 mesh, a dipole correction, and Gaussian smearing of 0.02 eV, extrapolated to zero. Slabs and gases were relaxed in r²SCAN+rVV10. RPBE, rev-vdW-DF2 and HSE06 are single points on the r²SCAN+rVV10 structures and lattice, and of those only rev-vdW-DF2 has dispersion. The cell keeps the untreated lattice, so a modified layer can be strained. Energies have no zero-point, thermal or spin–orbit terms, and none is a barrier. Each slab's energy had a search for lower electronic states, spin-polarised ones included (a lighter one in HSE06). Each gas is the lowest of a few shapes, in each functional's own lowest spin, which needn't be the measured ground state.", "starting_surface": "Sr₂₄Ti₁₆H₁₆O₆₄, over 121.1 Å². The slab was cut from the bulk crystal, with 5 planes, of which the lowest 2 are held. Water was split on it, at places that were sought with the learned potential PET-MAD and ranked in r²SCAN+rVV10. Its back has the same ending, which is held too. This slab is the plain cut of the crystal's low-temperature form, and leaves out any reconstruction of the real face. Its octahedra have turned to tilt mainly about an axis in the plane, unlike the bare slab's. Its indices are the cubic cell's. All that, and any count in its name, describes the surface as it was first made. A further search with nothing added, on learned potentials and then in DFT, found a rearranged form, which is the start here. Its energy against the first, in eV a cell, is -0.54 in r²SCAN+rVV10, -0.67 in RPBE and -0.52 in rev-vdW-DF2. Back bonds broken: none. New ones: none. A real surface needn't have this form.", "search": "Basin hopping with short anneals, on the learned potentials PET-MAD-XS and PET-MAD-S (1.6), which have no spin, tried 11,149 structures, with the added atoms on the surface, in its bonds and beneath it. From the lowest, 400 more were tried on another learned potential. The lowest from a search that began on the surface as it was first made was a start and a candidate too. The lowest structures with other added elements were also tried here, first on a learned potential. The surface's own atoms could move, but none was added or lost. A structure didn't count if a molecule had come off (but for a hydride that hydrogen bonds hold), if two like added atoms had bonded, if one lay among the held atoms, or if it stood over 6 Å above the starting top. DFT calculated 22 of them and relaxed 16, with PET-MAD-S choosing the optimiser's steps. The lowest in this cell needn't be the real surface's form, nor one that it can reach.", "known_errors": "This surface's values haven't been checked against measurements. On elemental metals, r²SCAN+rVV10 overbound 14 measured adatoms by a mean 12% of their bonds (0.41 eV), and RPBE erred by 5%. Against nine measured enthalpies of reactions among main-group gases, the bare electronic energies were off by a mean 2% (0.16 eV) in r²SCAN+rVV10, 8% in RPBE, 5% in rev-vdW-DF2 and 2% in HSE06. Against four of tungsten's fluorides, which also lack spin–orbit coupling, r²SCAN+rVV10 overbound by a mean 7% (0.9 eV). Removal energies haven't been checked against measurements, and aren't etch rates. They can jump by several eV between coverages, with how well the hole heals. Of about 1,600 whose remaining atoms another calculation also reached, a fifth were over 10% lower with the rest in its lowest known form. RPBE's removal energies can be far below the others'. In one test each on Si, TiN and HfO₂, relaxing the slabs in RPBE at its own volume raised them by 1, 5 and 19% (up to 0.65 eV), which closed under a fifth of that difference. A second search, twice as hard and from another seed, ended over 0.05 eV a cell above or below the first in 3 of 78 plain overlayers, and in 33 of 76 rebuilt layers. Those 33 differed by a median 3% of the mean reaction energy (0.04 eV), and four by over 10%. On the same structures and one k-point, VASP differed from our DFT code by a mean 0.7% in both 173 reaction energies (0.01 eV) and 100 removal energies (0.03 eV). Lower structures can still have been missed. A rebuilt layer's shift of levels depends on the structure that its search ended in, which all the methods share. In 76 such layers a second search moved it by a mean 22% (0.24 eV) in r²SCAN+rVV10, and by up to 2 eV, with a change of sign. It moved 78 plain overlayers' shifts by a mean 4%, and seven of those by 0.05 to 0.5 eV.", "lowest_structure_in_r²SCAN+rVV10": "Back bonds broken in the cell: 2 (2 of them to the starting surface's bridging OH, NHₓ or F). Added atoms that lie beneath a neighbour, other than H on N, O or a halogen: 0. Still whole: 0 of the 6 HF. New bonds among the surface's own atoms: 1 Sr–O. Formed, and still on the surface: 5 H₂O (5 bonded to an atom of the surface).", "reaction_energies_eV (negative is downhill)": [{"reaction": "HF(g) → HF(surface, split or whole)", "mean_from_the_starting_surface": {"r²SCAN+rVV10": -1.71, "RPBE": -1.23, "rev-vdW-DF2": -1.54, "HSE06": -1.45}, "methods_on_its_sign": "they agree", "mean_from_4_to_6_in_the_cell": {"r²SCAN+rVV10": -1.58, "RPBE": -1.2, "rev-vdW-DF2": -1.44, "HSE06": -1.35}}], "taking_off_an_atom": {"about": "The energy to take one atom of the surface into the gas, alone or with ligands from within 5 Å. PET-MAD-S ranked up to 12 unlike atoms that have enough within that reach, mostly with only their own and the nearest others, and DFT relaxed what the easiest of those left behind. That had no further search, so each value is an upper bound on its reaction's energy in this cell. A lone atom was taken from a modified site. Bonds and moves are net changes, since a like atom can drop into the hole. Only these products were tried.", "from_this_surface": [{"leaves_as": "SrF₂(g)", "its_unpaired_electrons_in_r²SCAN+rVV10": 0, "energy_eV": {"r²SCAN+rVV10": 4.83, "RPBE": 2.48, "rev-vdW-DF2": 4.15, "HSE06": 3.61}, "methods_on_the_sign": "they agree", "bonds_cut": {"Sr–F": 3, "Sr–O": 5}, "net_bonds_gained_by_the_rest": {"Sr–H": 1, "Sr–F": -1}, "its_ligands": "It had 2 of its 2 ligands already.", "atoms_tried": 8, "largest_move_of_the_rest_Å": 2.18}, {"leaves_as": "H₂O(g)", "its_unpaired_electrons_in_r²SCAN+rVV10": 0, "energy_eV": {"r²SCAN+rVV10": 0.85, "RPBE": 0.36, "rev-vdW-DF2": 0.73, "HSE06": 0.58}, "methods_on_the_sign": "they agree", "bonds_cut": {"Sr–O": 2}, "its_ligands": "It had 2 of its 2 ligands already.", "atoms_tried": 12, "largest_move_of_the_rest_Å": 0.73}]}, "the_modified_layer": {"about": "All in r²SCAN+rVV10, as means over each group. For the surface's own atoms, two numbers are the values before and after the modification. Bonds are judged by distance. A back bond joins two of the starting surface's atoms, other than H and terminal groups, and counts as broken once it's 25% longer or another atom has gone into it. ICOHP (more negative for a stronger covalent bond, and not a bond energy) and the bond order ICOBI come from our DFT code's own, still provisional projection, and compare only between bonds of the same elements. Bader's charges are left out where their basins are in doubt. Löwdin's depend on the projection, and show only trends. An H on an anion can lie near enough to Sr to count as bonded to it, here and in the removals, which is only a contact.", "added_atoms": [{"atoms": "4 F, bonded to 2 Sr", "height_over_those_Å": 1.63, "Bader_charge_e": -0.84, "Löwdin_charge_e": -0.72, "F–Sr": {"length_Å": 2.552, "range_Å": [2.46, 2.67], "ICOHP_eV": -0.79, "ICOBI": 0.08}}, {"atoms": "2 F, bonded to 3 Sr and 1 Ti", "height_over_those_Å": 0.45, "Bader_charge_e": -0.83, "Löwdin_charge_e": -0.68, "F–Ti": {"length_Å": 2.09, "ICOHP_eV": -2.57, "ICOBI": 0.28}, "F–Sr": {"length_Å": 2.598, "range_Å": [2.45, 2.7], "ICOHP_eV": -0.62, "ICOBI": 0.06}}, {"atoms": "6 H, bonded to 1 O", "height_over_those_Å": 0.25, "Bader_charge_e": 0.63, "Löwdin_charge_e": 0.39, "H–O": {"length_Å": 0.988, "ICOHP_eV": -9.17, "ICOBI": 0.72}}], "lowest_and_highest_added_atom_over_the_starting_top_Å": [-2.57, -0.26], "mean_distance_to_the_nearest_like_added_atom_Å": {"F": 3.07, "H": 2.6}, "the_surface's_atoms": [{"atoms": "4 O, bonded to 1 H of the added atoms", "rise_Å": 0.31, "Bader_charge_e": [-1.32, -1.3], "change_of_Löwdin_charge_e": 0.18, "back_bonds_an_atom": {"before": 2.2, "kept": 2.2}, "kept_back_bonds": {"to": "Sr, Ti", "length_Å": [2.463, 2.603], "ICOHP_eV": [-1.7, -1.09], "ICOBI": [0.253, 0.135]}}, {"atoms": "2 lifted O, bonded to 1 H of the added atoms", "rise_Å": 2.08, "Bader_charge_e": [-1.41, -1.24], "change_of_Löwdin_charge_e": 0.25, "back_bonds_an_atom": {"before": 3.0, "kept": 2.0, "broken": 1.0}, "kept_back_bonds": {"to": "Sr", "length_Å": [2.532, 2.775], "ICOHP_eV": [-0.95, -0.73], "ICOBI": [0.126, 0.076]}}, {"atoms": "4 Sr, bonded to 1 F of the added atoms", "rise_Å": 0.07, "Bader_charge_e": [1.63, 1.66], "change_of_Löwdin_charge_e": 0.0, "back_bonds_an_atom": {"before": 6.0, "kept": 6.0, "new": {"O": 1.2}}, "kept_back_bonds": {"to": "O", "length_Å": [2.601, 2.666], "ICOHP_eV": [-0.78, -0.7], "ICOBI": [0.101, 0.084]}}, {"atoms": "2 Sr, bonded to 2 F of the added atoms", "rise_Å": 0.11, "Bader_charge_e": [1.63, 1.66], "change_of_Löwdin_charge_e": 0.01, "back_bonds_an_atom": {"before": 6.0, "kept": 6.0}, "kept_back_bonds": {"to": "O", "length_Å": [2.599, 2.736], "ICOHP_eV": [-0.79, -0.59], "ICOBI": [0.102, 0.071]}}, {"atoms": "2 Sr, bonded to 3 F of the added atoms", "rise_Å": 0.2, "Bader_charge_e": [1.63, 1.66], "change_of_Löwdin_charge_e": 0.0, "back_bonds_an_atom": {"before": 6.0, "kept": 6.0}, "kept_back_bonds": {"to": "O", "length_Å": [2.599, 2.743], "ICOHP_eV": [-0.79, -0.64], "ICOBI": [0.102, 0.072]}}, {"atoms": "2 Ti, bonded to 1 F of the added atoms", "rise_Å": -0.05, "Bader_charge_e": [2.33, 2.32], "change_of_Löwdin_charge_e": 0.0, "back_bonds_an_atom": {"before": 6.0, "kept": 5.0, "broken": 1.0}, "kept_back_bonds": {"to": "O", "length_Å": [1.93, 1.924], "ICOHP_eV": [-4.83, -4.94], "ICOBI": [0.715, 0.736]}}], "broken_back_bonds_in_the_cell": 2}, "levels_eV": {"about": "The edges are the highest filled and lowest empty levels on the mesh, from the vacuum over the top face. The whole slab's are often states of its untreated back, so the upper half's take only levels with a third or more of their weight above about the starting slab's middle, and can jump by 1 eV or more as a level crosses that share. They are a thin slab's, which may be surface states, and aren't the bulk's ionisation energy or electron affinity.", "edges": {"r²SCAN+rVV10": {"before": {"whole_slab": [-4.96, -2.39], "upper_half": [-4.97, -2.39]}, "after": {"whole_slab": [-5.65, -3.23], "upper_half": [-5.65, -3.07]}}, "HSE06": {"before": {"whole_slab": [-5.65, -1.96], "upper_half": [-5.66, -1.96]}, "after": {"whole_slab": [-6.37, -2.81], "upper_half": [-6.37, -2.65]}}}, "rise_of_the_vacuum_level_over_the_held_atoms'_potential": {"r²SCAN+rVV10": 0.86, "RPBE": 0.83, "rev-vdW-DF2": 0.82, "HSE06": 0.88}}, "other_structures": {"others_that_r²SCAN+rVV10_relaxed_to_within_0.01_to_0.2_eV_a_cell": 6, "some_with_other_sites_or_bonds (which needn't be the next lowest)": [{"r²SCAN+rVV10_energy_above_this_one_eV_a_cell": 0.16, "added_atoms": "4 F bonded to 3 Sr and 1 Ti; 4 H bonded to 1 O; 2 F bonded to 2 Sr; 2 H bonded to 1 O and 1 Sr. Broken bonds of the surface's own: 8. New ones: 3."}, {"r²SCAN+rVV10_energy_above_this_one_eV_a_cell": 0.63, "added_atoms": "6 F bonded to 2 Sr; 6 H bonded to 1 O. Broken bonds of the surface's own: 0. New ones: 6."}]}, "structure": {"about": "Relaxed in r²SCAN+rVV10, in Cartesian Å, and without its 68 deepest atoms.", "cell": [[11.005, 0.0, 0.0], [0.0, 11.005, 0.0], [0.0, 0.0, 32.0]], "added": ["H 2.02 9.43 14.63", "H 9.13 2.37 14.58", "H 3.77 7.93 14.53", "H 5.70 9.84 14.51", "H 7.68 4.01 14.48", "F 4.04 9.57 14.23", "F 9.32 3.97 14.19", "F 1.33 1.14 13.99", "F 7.01 6.94 13.95", "H 0.29 5.26 13.09", "F 5.26 5.50 12.36", "F 10.60 10.97 12.32"], "others": ["H 9.90 1.18 15.24", "H 4.49 6.72 15.20", "H 6.85 8.80 14.77", "H 1.18 4.17 14.74", "O 9.26 1.39 14.56", "O 3.89 6.95 14.48", "H 6.58 5.12 14.41", "O 6.65 9.66 14.35", "H 1.07 10.64 14.33", "O 1.14 9.64 14.29", "O 6.73 4.17 14.26", "O 1.35 4.22 13.80", "H 8.08 7.96 13.15", "H 2.54 2.96 13.14", "Sr 10.88 2.56 12.61", "Sr 8.11 10.95 12.57", "Sr 2.91 0.04 12.47", "O 8.64 8.38 12.46", "O 3.17 2.68 12.44", "O 10.88 5.87 12.41", "Sr 5.39 8.16 12.40", "Sr 2.81 5.54 12.37", "Sr 8.35 5.46 12.37", "Sr 0.12 8.37 12.30", "O 5.50 0.31 12.30", "Sr 5.63 2.83 12.29", "O 2.75 8.05 12.26", "O 8.20 2.45 12.23", "O 1.43 4.23 10.69", "O 6.85 6.95 10.63", "O 6.96 9.70 10.61", "O 1.45 9.75 10.61", "O 1.29 1.47 10.61", "O 6.94 4.22 10.58", "Ti 5.54 0.03 10.51", "O 9.71 4.08 10.49", "Ti 2.77 8.27 10.49", "Ti 8.28 2.69 10.47", "O 4.20 9.60 10.45", "Ti 0.04 5.48 10.41", "Ti 2.73 2.72 10.37", "Ti 8.26 8.25 10.35", "O 4.20 4.11 10.35", "O 9.73 9.55 10.30", "Ti 5.53 5.48 10.28", "Ti 0.01 10.99 10.28", "O 1.31 6.94 10.27", "O 9.57 6.81 10.26", "O 4.13 6.85 10.24", "O 4.04 1.36 10.22", "O 6.80 1.45 10.18", "O 9.60 1.32 10.16"]}, "run_times": ["r²SCAN+rVV10 relaxation of the starting surface in our DFT code, with other functionals' single points, 2 runs (120 atoms): 995 to 2,414 s each on 16 vCPUs (Intel Xeon).", "r²SCAN+rVV10 relaxations of a gas in our DFT code, with other functionals' single points, 3 runs (2 to 3 atoms): 457 to 1,851 s each on 8 vCPUs (AMD EPYC, Intel Xeon).", "relaxations with the treatment undone, on the learned potential PET-MAD-S (1.6): 87 s on 16 vCPUs (AMD EPYC).", "HSE06 single points in our DFT code, from r²SCAN+rVV10's states, 2 runs (120 to 132 atoms): 66 to 121 s each on one H100.", "basin hopping on the learned potentials PET-MAD-XS and PET-MAD-S (1.6), 3 runs (132 atoms): 3,194 to 4,333 s each on 16 vCPUs (AMD EPYC).", "random changes to structures, with no calculation, 2 runs: 10 s each on 4 vCPUs (Intel Xeon).", "relaxations with a learned potential, and not DFT, 3 runs (132 atoms): 3 to 42 s each on one shared H100.", "r²SCAN+rVV10 relaxations of a coverage's candidates in our DFT code, with other functionals' single points (132 atoms): 3,506 s on 16 vCPUs (AMD EPYC).", "r²SCAN+rVV10 relaxations of the surfaces that products leave behind, in our DFT code, with other functionals' single points, 2 runs (129 atoms): 2,232 to 5,684 s each on 16 vCPUs (Intel Xeon, Intel Xeon 6975P-C)."]}